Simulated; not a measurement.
{"formula": "Ti3Mn2Cu", "space_group": "P4/mmm", "property": "relaxed structure and formation energy", "method": {"name": "r²SCAN", "program": "dft", "known_error": "On magnetic metals in our tests, it missed measured formation enthalpies by 0.08 eV per atom and volumes by 2% on average. Its competing phases and elements may have used one too. Put on one zero, their energies agreed within 0.13 meV per atom in nine of ten, but about one magnetic run in fifty ended in another state."}, "notes": ["A learned potential took the relaxation's first steps, and DFT finished it. No distortion of lower symmetry was looked for, except any that an order of spins or orbitals brings, so the crystal may be unstable against one.", "The hull is built from a list of measured and predicted phases of these elements, in the same method. Most of those were relaxed by a learned potential and then loosely by DFT, which in a few left the potential's cell as it was.", "In our tests the cohesive energies of 22 transition metals missed by 0.4 eV per atom on average, and a compound carries its elements' errors in proportion.", "The states at the Fermi level are averaged over about 0.1 eV.", "A label such as Ti1 counts that element's sites, in the structure's order.", "The formation energy is relative to ω-Ti (lower in r²SCAN than its usual form), antiferromagnetic δ-Mn (lower in r²SCAN than its usual form) and fcc Cu.", "Our list of phases has no other structure of this formula, so none was compared.", "r²SCAN can give a metal moments that are too large, or that the real one lacks, and can choose the wrong order."], "structure": {"cell": {"a": 3.037, "c": 9.39}, "sites": [["Ti", "1a", 0, 0, 0], ["Ti", "2g", 0, 0, 0.3312], ["Mn", "2h", 0.5, 0.5, 0.1648], ["Cu", "1d", 0.5, 0.5, 0.5]], "relaxed_in": "r²SCAN", "before_relaxation": {"source": "a calculated one from the Open Quantum Materials Database", "space_group": "P4/mmm", "cell": {"a": 2.994, "c": 9.038}, "sites": [["Ti", "1a", 0, 0, 0], ["Ti", "2g", 0, 0, 0.3167], ["Mn", "2h", 0.5, 0.5, 0.1687], ["Cu", "1d", 0.5, 0.5, 0.5]]}}, "values": {"formation_energy_eV_per_atom": -0.116, "energy_above_hull_meV_per_atom": 21, "cohesive_energy_eV_per_atom": 4.18, "band_gap_eV": 0.0, "states_at_fermi_level_per_eV_per_atom": 0.97, "unenhanced_sommerfeld_coefficient_mJ_per_K2_per_mol_of_atoms": 2.3, "density_g_per_cm3": 6.08, "volume_Å3_per_atom": 14.44, "magnetic_order": "ferrimagnetic", "kind_of_order_is_decided_in_this_method": true, "net_moment_μB_per_formula_unit": 1.83, "dimensions_of_bonding": 3, "is_polar": false, "nearest_neighbours_Å": {"Ti–Mn": 2.65, "Ti–Cu": 2.67}, "neighbours": {"Ti1": "8 Mn at 2.65 Å and 6 Ti (4 at 3.04 and 2 at 3.11 Å)", "Ti2": "4 Mn at 2.66 Å, 4 Cu at 2.67 Å and 6 Ti (4 at 3.04, 1 at 3.11 and 1 at 3.17 Å)", "Mn": "8 Ti (4 at 2.65 and 4 at 2.66 Å) and 5 Mn (4 at 3.04 and 1 at 3.10 Å)", "Cu": "8 Ti at 2.67 Å and 4 Cu at 3.04 Å"}, "shortest_distances_of_other_pairs_Å": {"Mn–Cu": 3.15}, "lowest_mixture_of_other_formulas": [{"formula": "TiMn", "space_group": "Pm-3m", "share_of_atoms": 0.556, "formation_energy_eV_per_atom": -0.124, "structure_is_by_analogy": true}, {"formula": "Ti2MnCu2", "space_group": "I4/mmm", "share_of_atoms": 0.278, "formation_energy_eV_per_atom": -0.175, "structure_is_from": "our own calculations"}, {"formula": "Ti2Cu", "space_group": "I4/mmm", "share_of_atoms": 0.167, "formation_energy_eV_per_atom": -0.117, "structure_is_from": "the Materials Project"}], "energy_above_that_mixture_meV_per_atom": 21}, "run_times": {"relaxation_and_ground_state": ["The learned potential PET-OMat, first guess at the structure, which DFT may not use (6 atoms): 9 s on 4 vCPUs (AMD EPYC).", "r²SCAN single point, 20 runs: from 7 s (6 atoms, 486 k-points, light settings) to 49 s (12 atoms, 324 k-points, spin-polarised, light settings) on 4 vCPUs (AMD EPYC), summing to 6.9 min.", "r²SCAN single point, 3 runs (12 atoms, spin-polarised): from 15 s to 18 s (both of those: 400 k-points, light settings) on 16 vCPUs (AMD EPYC), summing to 49 s.", "r²SCAN relaxation (6 atoms, 432 k-points, 6 steps): 18 s on 4 vCPUs (AMD EPYC).", "r²SCAN relaxation, 4 runs: from 7 s (6 atoms, 1,024 k-points, 4 steps) to 29 s (12 atoms, 242 k-points, spin-polarised, 6 steps) on 16 vCPUs (AMD EPYC), summing to 66 s.", "r²SCAN single point, 10 runs (spin-polarised): from 17 s (6 atoms, 128 k-points) to 84 s (12 atoms, 243 k-points, light settings) on 4 vCPUs (AMD EPYC), summing to 6.3 min.", "r²SCAN single point (12 atoms, 294 k-points, spin-polarised, light settings): 33 s on 16 vCPUs (AMD EPYC).", "r²SCAN single point with band energies (6 atoms, 1,014 k-points, bands at 234 k-points, spin-polarised): 14 s on 16 vCPUs (AMD EPYC).", "Together these used 98 vCPU-minutes."]}}